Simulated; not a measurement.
{"title": "HCl turning OH into H₂O, with H₂O as the proton's relay, on hydroxylated monoclinic ZrO₂(-111), with 4.5 bridging OH per nm²", "sort": "an anion's removal by an acid", "process": "chemical etching, by neutral molecules or atoms in a vacuum, with no ions, light or solvent", "equation": "*Zr + *OH + HCl(g) + H₂O(g) → *Zr–Cl + H₂O(g) + H₂O(g)", "notation": "A star marks an atom that is bound to the rest of the solid, a dot a dangling bond, and (g) one molecule or atom in the gas.", "surface": "hydroxylated monoclinic ZrO₂(-111), with 4.5 bridging OH per nm².", "molecules": ["HCl, hydrogen chloride", "H₂O, water"], "series": [{"series": "A molecule parts over two of the surface's atoms (the proton's relay: H₂O; the surface: hydroxylated monoclinic ZrO₂(-111), with 4.5 bridging OH per nm²; the atoms to which its halves are drawn: Zr and OH)", "what_changes": "the etchant", "here": "HCl"}, {"series": "A molecule parts over two of the surface's atoms (the etchant: HCl; the surface: hydroxylated monoclinic ZrO₂(-111), with 4.5 bridging OH per nm²; the atoms to which its halves are drawn: Zr and OH)", "what_changes": "the proton's relay", "here": "H₂O"}, {"series": "A molecule parts over two of the surface's atoms (the etchant: HCl; the proton's relay: H₂O; the atoms to which its halves are drawn: a cation and OH)", "what_changes": "the surface and its site", "here": "hydroxylated monoclinic ZrO₂(-111), with 4.5 bridging OH per nm²; Zr and OH"}], "method": {"slab": "The slab was cut from the bulk crystal, with 3 trilayers, of which the lowest is held. Water was split on it, at places that were sought with the learned potential PET-MAD and ranked in r²SCAN+rVV10. Its back has the same ending, which is held too. For this record DFT relaxed all but the 45 held atoms of the slab's 126 (Zr₃₆H₁₂O₇₈), in a periodic cell of 11.97 by 12.18 Å at 114° (1.33 nm²) that is 27.5 Å high.", "dft": "Plane-wave PAW DFT, with a cutoff of 540 eV (around which the plane waves fade out), the Γ point alone, Gaussian smearing of 0.01 eV and a dipole correction. Each gas is one molecule in a box, at the same cutoff. Structures were converged on r²SCAN+rVV10's own forces, to 0.03 eV/Å unless a doubt says otherwise, by our optimiser, in which a learned potential only chooses the next point. Each energy is then a single point with a search for lower electronic states, magnetic ones included. The values in HSE06-D3(BJ), rev-vdW-DF2, RPBE and ωB97M-V are such single points on r²SCAN+rVV10's structures, and not those methods' own minima or saddles. RPBE has no dispersion term, so can put a state that dispersion binds, as it does a large adsorbed molecule, far too high.", "search": "Paths were searched with the potential PET-MAD (PET-MAD-S 1.6, learned from r²SCAN without spin), with D3(BJ) added. From 7 choices of reacting atoms it relaxed 228 poses with the bonds half made, tried to climb from 33 of them to saddles, and drove the bonds from 16 other starts, and found 14 paths, repeats included. The choices were of these sorts: over two bonded atoms; over two atoms that aren't bonded. One of the lowest paths was then tried in DFT. A lower path, or another reaction altogether, may exist. Any barrier between the gas and the path's start wasn't searched for in DFT. Beside those counts, a second search from 40 new starts, with another learned potential, offered DFT two further paths. The lowest product was also sought by a second search, from new starts.", "zero_point_terms": "They are harmonic, from the vibrations of 9 atoms at and around the reacting bonds, with all the others held."}, "known_errors": ["This sort of step hasn't been checked against measurements. Where 17 saddles from the same search were set against experiments, mostly for small molecules on silicon and metals, r²SCAN+rVV10's energy from the gas was off by 0.38 eV on average (70% of their mean size), and too low in 16.", "In a random 44 steps with a whole barrier, a harder search from another seed moved that by a mean 0.04 eV (3%), and lowered no highest saddle by over 0.05 eV, but in two it found only a barrier 0.3 or 0.5 eV (5 or 48%) higher. Of eight with a partial or stray path, it lowered one by 1.05 eV (75% of those barriers' mean). Of 11 with no barrier, it gave a saddle in one. ", "Energies are electronic ones, extrapolated to no smearing, with no zero-point, thermal or entropy terms and no spin–orbit coupling. They hold for this slab and coverage, and the slab's size wasn't varied for this case."], "reacting_bonds": {"mechanism_searched": "The molecule's Cl goes to Zr. Its H goes to OH, which leaves as H₂O. The proton goes by way of H₂O, which takes it and gives up one of its own.", "site_and_mechanism": "over two bonded atoms", "bonds_to_form": ["Zr103–Cl127", "O129–H128", "O119–H130"], "bonds_to_break": ["Cl127–H128", "O129–H130"], "bonds_free_to_break_or_stay": ["O119–Zr97", "O119–Zr103"]}, "outcome": "No barrier was found along this path. DFT followed it downhill to the reacted state. It starts 0.61 eV below the reactants apart, with the gas's nearest atom 2.3 Å from one of the surface's. The step's largest rise is from the path's end to the products apart.", "values": [{"quantity": "barrier from the path's start to its end", "definition": "No saddle was found, in r²SCAN+rVV10. The other methods didn't test that.", "eV": {"r²SCAN+rVV10": 0.0}}, {"quantity": "largest rise", "definition": "Each method's own largest rise from one state to a later one, between the reactants and the products, among the states that it calculated. In r²SCAN+rVV10 it's from the path's end to the products apart. In r²SCAN+rVV10 its surface after the step lies 0.33 eV above the lowest product found, so a better way to the gas may need up to that much less.", "eV": {"r²SCAN+rVV10": 2.42, "HSE06-D3(BJ)": 2.24, "rev-vdW-DF2": 2.12, "RPBE": 1.08, "ωB97M-V": 2.38}, "agreement": "The slab's 4 methods with dispersion span 0.30 eV, or 12% of r²SCAN+rVV10's value.", "zero_point_term_to_add_eV": {"r²SCAN+rVV10": -0.21}}, {"quantity": "reaction energy", "definition": "The energy of the products apart less that of the reactants apart. It's negative where the step releases energy. The surface after was relaxed from this path's end, and may not be in its lowest form.", "eV": {"r²SCAN+rVV10": -0.3, "HSE06-D3(BJ)": -0.53, "rev-vdW-DF2": -0.27, "RPBE": -0.44, "ωB97M-V": -0.32}, "agreement": "The slab's 4 methods with dispersion agree on the sign, and span 0.26 eV, or 87% of r²SCAN+rVV10's value. RPBE, without dispersion, has the same sign as r²SCAN+rVV10.", "zero_point_term_to_add_eV": {"r²SCAN+rVV10": 0.04}}, {"quantity": "reaction energy to the lowest product found", "definition": "The same equation's energy, to the lowest product of a separate search over sites and conformers, which a learned potential proposed and DFT relaxed. No path to that product was calculated. This case's series take this value. Its route or site: over two bonded atoms. In it Zr97 is bonded to O110, O89, O95, O86, O107, O77 and Cl127; Zr103 is bonded to O82, O86, O114, O107, O117 and O111; Cl127 is bonded to Zr97.", "eV": {"r²SCAN+rVV10": -0.64, "HSE06-D3(BJ)": -0.79, "rev-vdW-DF2": -0.57, "RPBE": -0.54, "ωB97M-V": -0.67}, "agreement": "The slab's 4 methods with dispersion agree on the sign, and span 0.22 eV, or 34% of r²SCAN+rVV10's value. RPBE, without dispersion, has the same sign as r²SCAN+rVV10."}, {"quantity": "reaction energy before anything leaves", "definition": "The energy of the path's end less that of the reactants apart.", "eV": {"r²SCAN+rVV10": -2.72, "HSE06-D3(BJ)": -2.76, "rev-vdW-DF2": -2.4, "RPBE": -1.52, "ωB97M-V": -2.7}, "agreement": "The slab's 4 methods with dispersion agree on the sign, and span 0.36 eV, or 13% of r²SCAN+rVV10's value. RPBE, without dispersion, has the same sign as r²SCAN+rVV10.", "zero_point_term_to_add_eV": {"r²SCAN+rVV10": 0.25}}, {"quantity": "desorption energy of what leaves", "definition": "The energy of the products apart less that of the path's end. It includes the surface's relaxation afterwards, and no barrier to it was searched for. In r²SCAN+rVV10 its surface after the step lies 0.33 eV above the lowest product found, so a better way to the gas may need up to that much less.", "eV": {"r²SCAN+rVV10": 2.42, "HSE06-D3(BJ)": 2.24, "rev-vdW-DF2": 2.12, "RPBE": 1.08, "ωB97M-V": 2.38}, "agreement": "The slab's 4 methods with dispersion agree on the sign, and span 0.30 eV, or 12% of r²SCAN+rVV10's value. RPBE, without dispersion, has the same sign as r²SCAN+rVV10.", "zero_point_term_to_add_eV": {"r²SCAN+rVV10": -0.21}}], "states": {"about": "All of these are r²SCAN+rVV10's, unless a key names another method. An atom's number is its place in the cell, and a bonded neighbour is any atom within about 1.3 times the sum of the covalent radii, which at a saddle can be a mere contact. Energies count from the surface before the step, with any arriving gas far away. Stiff vibrations are the harmonic ones above 1300 cm⁻¹, of the atoms around the reacting bonds alone. A slab's gap and edges are those of the whole thin slab at its k-points, surface states and underside included, so they aren't the material's own. Where a molecule has no bound empty level, its LUMO is a state of its box. The dipole is the whole cell's, and is positive where its positive end is on top.", "in_order": [{"state": "the surface before the step", "is": "a minimum", "lengths_Å": {"O119–Zr97": 2.19, "O119–Zr103": 2.36}, "stiff_vibrations_per_cm": [3776], "bonded_neighbours_Å": {"Zr97": "O110 2.08, O95 2.15, O89 2.16, O119 2.19, O107 2.20, O86 2.21, O77 2.27", "Zr103": "O82 2.07, O86 2.14, O107 2.17, O114 2.19, O117 2.22, O111 2.27, O119 2.36", "O119": "H125 0.96, Zr97 2.19, Zr103 2.36"}, "bader_charges_e": {"Zr97": 2.67, "Zr103": 2.7, "O119": -1.26}, "gap_eV": {"r²SCAN+rVV10": 4.43, "HSE06-D3(BJ)": 5.56}, "band_edges_from_the_vacuum_eV": {"r²SCAN+rVV10": {"highest_filled": -6.52, "lowest_empty": -2.09}, "HSE06-D3(BJ)": {"highest_filled": -7.22, "lowest_empty": -1.67}}, "dipole_e_Å": 0.0}, {"state": "the first arriving gas", "is": "a molecule of HCl", "lengths_Å": {"Cl127–H128": 1.28}, "stiff_vibrations_per_cm": [2974], "bonded_neighbours_Å": {"Cl127": "H128 1.28", "H128": "Cl127 1.28"}, "bader_charges_e": {"Cl127": -0.29, "H128": 0.29}, "homo_lumo_gap_eV": {"r²SCAN+rVV10": 7.77, "HSE06-D3(BJ)": 8.29}}, {"state": "the second arriving gas", "is": "a molecule of H₂O", "lengths_Å": {"O129–H130": 0.96}, "stiff_vibrations_per_cm": [1642, 3811, 3913], "bonded_neighbours_Å": {"O129": "H130 0.96, H131 0.96", "H130": "O129 0.96"}, "bader_charges_e": {"O129": -1.13, "H130": 0.57}, "homo_lumo_gap_eV": {"r²SCAN+rVV10": 7.22, "HSE06-D3(BJ)": 7.97}}, {"state": "the path's start", "is": "no minimum, but the point from which DFT's free relaxation began, as the potential's search placed it", "energy_eV": -0.61, "lengths_Å": {"Zr103–Cl127": 4.4, "O129–H128": 1.68, "O119–H130": 2.35, "Cl127–H128": 1.33, "O129–H130": 0.97, "O119–Zr97": 2.19, "O119–Zr103": 2.51}}, {"state": "the path's end", "is": "a minimum", "energy_eV": -2.72, "lengths_Å": {"Zr103–Cl127": 2.64, "O129–H128": 0.97, "O119–H130": 1.0, "Cl127–H128": 2.62, "O129–H130": 3.28, "O119–Zr97": 2.3, "O119–Zr103": 3.84}, "stiff_vibrations_per_cm": [1604, 1616, 3118, 3598, 3814, 3822], "bonded_neighbours_Å": {"Zr97": "O110 2.09, O89 2.11, O107 2.13, O95 2.14, O86 2.18, O77 2.19, O119 2.30", "Zr103": "O82 2.06, O111 2.15, O114 2.18, O107 2.20, O86 2.21, O117 2.25, Cl127 2.64", "O119": "H125 0.96, H130 1.00, Zr97 2.30", "Cl127": "Zr103 2.64", "H128": "O129 0.97", "O129": "H131 0.96, H128 0.97, Zr100 2.35", "H130": "O119 1.00"}, "bader_charges_e": {"Zr97": 2.68, "Zr103": 2.68, "O119": -1.23, "Cl127": -0.73, "H128": 0.63, "O129": -1.21, "H130": 0.63}, "gap_eV": {"r²SCAN+rVV10": 4.43, "HSE06-D3(BJ)": 5.54}, "dipole_e_Å": -0.11, "other_bonds_since_the_reactants": "Zr100–O129 formed"}, {"state": "the surface after the step", "is": "a minimum", "lengths_Å": {"Zr103–Cl127": 2.49}, "bonded_neighbours_Å": {"Zr97": "O110 2.07, O107 2.10, O89 2.11, O77 2.12, O95 2.14, O86 2.17", "Zr103": "O82 2.12, O111 2.14, O114 2.18, O117 2.21, O86 2.23, O107 2.33, Cl127 2.49", "Cl127": "Zr103 2.49"}, "bader_charges_e": {"Zr97": 2.64, "Zr103": 2.67, "Cl127": -0.72}, "gap_eV": {"r²SCAN+rVV10": 4.0, "HSE06-D3(BJ)": 5.01}, "band_edges_from_the_vacuum_eV": {"r²SCAN+rVV10": {"highest_filled": -6.66, "lowest_empty": -2.67}, "HSE06-D3(BJ)": {"highest_filled": -7.28, "lowest_empty": -2.27}}, "dipole_e_Å": -0.43}, {"state": "the first leaving gas", "is": "a molecule of H₂O", "lengths_Å": {"O119–H130": 0.96}, "stiff_vibrations_per_cm": [1642, 3809, 3912], "bonded_neighbours_Å": {"O119": "H125 0.96, H130 0.96", "H130": "O119 0.96"}, "bader_charges_e": {"O119": -1.13, "H130": 0.57}, "homo_lumo_gap_eV": {"r²SCAN+rVV10": 7.22, "HSE06-D3(BJ)": 7.97}}, {"state": "the second leaving gas", "is": "a molecule of H₂O", "lengths_Å": {"O129–H128": 0.96}, "stiff_vibrations_per_cm": [1642, 3810, 3913], "bonded_neighbours_Å": {"H128": "O129 0.96", "O129": "H128 0.96, H131 0.96"}, "bader_charges_e": {"H128": 0.57, "O129": -1.13}, "homo_lumo_gap_eV": {"r²SCAN+rVV10": 7.22, "HSE06-D3(BJ)": 7.97}}]}, "structures": {"about": "Positions in Å of the reacting groups and the atoms that hold them, with the vacuum along +z. The minima and saddles are r²SCAN+rVV10's. The slab is periodic in its plane, so two bonded atoms may be printed a cell apart.", "the path's start": "O77 7.29 1.99 12.11; O82 11.73 2.83 13.21; O86 8.98 3.65 13.42; O89 8.09 0.05 13.69; O95 6.57 3.88 14.24; Zr97 7.74 2.08 14.34; Zr100 10.24 -0.44 14.39; Zr103 10.62 3.53 14.81; O107 9.81 1.52 14.85; O110 5.82 1.49 14.87; O111 12.15 5.19 14.86; O114 9.63 5.45 15.13; O117 12.35 2.54 15.75; O119 8.52 3.12 16.11; H125 8.07 3.92 16.39; Cl127 10.95 2.83 19.14; H128 9.72 2.33 19.15; O129 8.11 1.84 19.06; H130 7.92 2.32 18.23; H131 7.60 2.27 19.76", "the path's end": "O77 7.30 1.99 12.11; O82 11.77 2.84 13.19; O86 8.94 3.65 13.48; O89 8.10 0.04 13.70; O95 6.60 3.85 14.44; Zr97 7.71 2.03 14.26; Zr100 10.23 -0.38 14.47; Zr103 10.72 3.60 14.79; O107 9.71 1.65 14.87; O110 5.75 1.44 14.70; O111 12.17 5.19 14.83; O114 9.63 5.46 15.09; O117 12.45 2.48 15.69; O119 7.70 2.04 16.56; H125 6.96 2.50 16.98; Cl127 10.20 3.44 17.37; H128 10.90 0.97 16.84; O129 10.75 0.01 16.73; H130 8.53 2.42 16.95; H131 11.54 -0.44 17.05"}, "notes_on_the_results": {"doubts": ["Every OH bridges two Zr, whereas half of those on the like face of HfO₂ are terminal, so the two differ in their sites as well as their cation."]}, "run_times": ["search for the step's paths with the learned potential PET-MAD and D3(BJ) (131 atoms): 4,332 s on 16 vCPUs (AMD EPYC).", "starts for a second search with the learned potential PET-MAD and D3(BJ) (131 atoms): 600 s on 8 vCPUs (AMD EPYC).", "searches for saddles and their ends with a learned potential, and not DFT (131 atoms): 282 s on one shared H100.", "single points on a second search's paths with the learned potential PET-MAD and D3(BJ) (131 atoms): 442 s on 4 vCPUs (AMD EPYC).", "r²SCAN+rVV10 relaxation, with the learned potential PET-MAD choosing the steps, 13 runs (125 to 131 atoms): 42 to 211 s each on 16 vCPUs (AMD EPYC, Intel Xeon).", "r²SCAN+rVV10 single point, with a search for lower electronic states, 15 runs (125 to 131 atoms): 80 to 241 s each on 16 vCPUs (AMD EPYC, Intel Xeon, Intel Xeon 6975P-C).", "r²SCAN+rVV10 relaxation of a molecule in the DFT code, with the learned potential PET-MAD choosing the steps, 4 runs (2 to 3 atoms): 9 to 13 s each on 8 vCPUs (AMD EPYC).", "r²SCAN+rVV10 single point of a molecule in the DFT code, with a search for lower electronic states, 4 runs (2 to 3 atoms): 12 to 23 s each on 8 vCPUs (AMD EPYC, Intel Xeon).", "r²SCAN+rVV10 search for saddles and their ends in the DFT code, with the learned potential PET-MAD choosing the steps (131 atoms): 277 s on 16 vCPUs (AMD EPYC).", "search for the lowest product with the learned potential PET-MAD and D3(BJ), 2 runs (128 to 131 atoms): 262 to 279 s each on 16 vCPUs (AMD EPYC, Intel Xeon).", "first guesses at the step's saddles with the learned potential PET-MAD and D3(BJ) (128 atoms): 287 s on 16 vCPUs (Intel Xeon).", "relaxations with a learned potential, and not DFT (125 atoms): 14 s on one shared H100.", "checks of the proposed structures with the learned potential PET-MAD and D3(BJ) (128 atoms): 34 s on 8 vCPUs (Intel Xeon).", "relaxations with the learned potential PET-MAD and D3(BJ) (125 atoms): 68 s on 8 vCPUs (Intel Xeon).", "rev-vdW-DF2 single point, with a search for lower electronic states, 2 runs (125 to 126 atoms): 40 to 89 s each on 16 vCPUs (AMD EPYC, Intel Xeon).", "RPBE single point, with a search for lower electronic states, 2 runs (125 to 126 atoms): 35 to 37 s each on 16 vCPUs (AMD EPYC).", "HSE06-D3(BJ) single point, with a search for lower electronic states, 2 runs (125 to 126 atoms): 15 to 21 s each on one H200.", "ωB97M-V single point, with a search for lower electronic states, 2 runs (125 to 126 atoms): 39 to 44 s each on one H200.", "rev-vdW-DF2 single point of a molecule in the DFT code, with a search for lower electronic states, 4 runs (2 to 3 atoms): 9 to 12 s each on 8 vCPUs (AMD EPYC, Intel Xeon).", "RPBE single point of a molecule in the DFT code, with a search for lower electronic states, 4 runs (2 to 3 atoms): 5 to 6 s each on 8 vCPUs (AMD EPYC).", "HSE06-D3(BJ) single point of a molecule in the DFT code, with a search for lower electronic states, 4 runs (2 to 3 atoms): 10 to 14 s each on 8 vCPUs (AMD EPYC, Intel Xeon).", "ωB97M-V single point of a molecule in the DFT code, with a search for lower electronic states, 4 runs (2 to 3 atoms): 30 to 33 s each on 8 vCPUs (AMD EPYC).", "rev-vdW-DF2 single points on 2 structures in the DFT code, with a search for lower electronic states (131 atoms): 123 s on 16 vCPUs (Intel Xeon).", "RPBE single points on 2 structures in the DFT code, with a search for lower electronic states (131 atoms): 64 s on 16 vCPUs (AMD EPYC).", "HSE06-D3(BJ) single points on 2 structures in the DFT code, with a search for lower electronic states (131 atoms): 29 s on one H200.", "ωB97M-V single points on 2 structures in the DFT code, with a search for lower electronic states (131 atoms): 83 s on one H200.", "r²SCAN+rVV10 force constants by finite differences in the DFT code, 3 runs (125 to 131 atoms): 179 to 542 s each on 16 vCPUs (AMD EPYC).", "r²SCAN+rVV10 force constants by finite differences in the DFT code, 4 runs (2 to 3 atoms): 27 to 45 s each on 8 vCPUs (AMD EPYC, Intel Xeon)."]}